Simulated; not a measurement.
{"formula": "Pd3Pt", "space_group": "P-6m2", "property": "magnetic ordering temperature, exchange couplings and magnons", "method": {"name": "r²SCAN linear response, with a classical Monte Carlo", "program": "The DFT code and UppASD 6.0.2"}, "notes": ["The spins are turned slightly, with all the electrons free to relax, and the energy is mapped on E = −Σ J e·e over pairs of unit vectors, so a positive J favours parallel spins.", "The Curie–Weiss temperature is much rougher than an ordering temperature, and can have the wrong sign where couplings compete.", "A coupling's neighbours are the number of such pairs that an atom of its first site has, on average.", "An element's sites are numbered as they come in the structure.", "The values leave out spin–orbit coupling.", "The remaining notes are on the crystal's structure and ground state.", "The magnetic orders were compared without spin–orbit coupling, which is strong on Pt, and can change which is lowest."], "caution": "Some of these results are doubtful; see the notes after them.", "structure": {"cell": {"a": 2.759, "c": 9.146}, "sites": [["Pd", "1a", 0, 0, 0], ["Pd", "2h", "1/3", "2/3", 0.2484], ["Pt", "1f", "2/3", "1/3", 0.5]], "relaxed_in": "r²SCAN", "starting_structure": "a calculated one from the Alexandria database"}, "values": {"curie_temperature_K": 380, "mean_field_temperature_K": 473, "curie_weiss_temperature_K": 468, "model_keeps_the_order": true, "magnon_bandwidth_meV": 850, "mean_spins_with_what_they_induce_μB": {"Pd1": 0.42, "Pd2": 0.43, "Pt": 0.37}, "chief_couplings": [{"pair": "Pd1–Pd1", "distance_Å": 2.76, "neighbours": 6, "J_meV": 10.1}, {"pair": "Pd2–Pd2", "distance_Å": 2.76, "neighbours": 6, "J_meV": 8.7}, {"pair": "Pd2–Pd2", "distance_Å": 4.6, "neighbours": 1, "J_meV": -3.2}, {"pair": "Pd2–Pd2", "distance_Å": 5.52, "neighbours": 6, "J_meV": 2.8}, {"pair": "Pt–Pt", "distance_Å": 2.76, "neighbours": 6, "J_meV": 6.9}, {"pair": "Pd1–Pd2", "distance_Å": 2.77, "neighbours": 6, "J_meV": 9.8}, {"pair": "Pd1–Pd2", "distance_Å": 3.91, "neighbours": 6, "J_meV": 1.4}, {"pair": "Pd2–Pt", "distance_Å": 2.8, "neighbours": 3, "J_meV": 8.1}]}, "ground_state": {"method": "r²SCAN", "program": "dft", "energy_above_hull_meV_per_atom": 24, "magnetic_order": "ferromagnetic"}, "notes_on_the_results": {"notes": ["In this calculation it is a metal.", "All of one atom's couplings add up to: Pd1 +136, Pd2 +123, Pt +98.9 meV. The model fades them out between 12 and 24 Å, and each sum is of the faded ones, though the chief couplings are given whole.", "In the model this order is stable against every small turn, so no spiral, canting or other order lies lower.", "Moments this small change their size as they turn, which the model leaves out, so the temperatures may be wrong by a factor of two or more.", "The magnons are from linear spin-wave theory without anisotropy, and the stiffness D of ħω = Dq² is 550 meV Å², the geometric mean of three principal values that run from 430 to 910. That is an exchange stiffness A of 6.0 pJ/m. But the long waves depend too much on distant couplings for that to be given as a value. The higher magnons would be broadened by the electrons' spin flips. The model holds these small moments at a fixed size, so its magnons may be far off.", "The response is on a k-mesh of 1,944 points, with a smearing of 0.1 eV.", "A metal's distant couplings converge slowly. In our test on 142 metals of up to 16 atoms, by the force theorem, a k-mesh 1.5 times as fine, with the couplings faded out by 36 Å, changed the mean-field temperature by a median 1%. It changed those stiffnesses and magnon speeds that we would give as values by a median 3%, and one in ten by over 14%, and it reversed the order's stability against small turns in 9 of the metals.", "The remaining notes are on the crystal's structure and ground state.", "The crystal lies 24 meV per atom above another structure of this formula, one built by analogy with a form of LiPd₃, in space group Cmmm.", "DFT often gives a metal weak moments that the real one lacks, so this one's may not be real."]}, "run_times": {"this_property": ["r²SCAN single point (4 atoms, 300 k-points, spin-polarised, light settings): 7 s on 4 vCPUs (Intel Xeon).", "r²SCAN single point with exchange couplings (4 atoms, 1,944 k-points, spin-polarised): 9.4 min on 8 vCPUs (Intel Xeon).", "UppASD, classical Heisenberg Monte Carlo temperature scan with the model's ground state and spin waves (4 spins and 7,748 couplings per cell, supercells of some thousands of spins): 11 min on 4 vCPUs (Intel Xeon).", "Together these used 2.0 vCPU-hours."]}}